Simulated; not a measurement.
{"formula": "Ca5Ni2Sb", "space_group": "I4/mcm", "property": "relaxed structure and formation energy", "method": {"name": "r²SCAN", "program": "dft", "known_error": "On alloys and other crystals with few anions or none in our tests, it missed measured formation enthalpies by 0.05 eV per atom and volumes by 1.5% on average. Its competing phases and elements may have used any of our builds. Put on one zero, their energies agreed within 0.13 meV per atom in nine of ten, but about one magnetic run in fifty ended in another state."}, "notes": ["A learned potential took the relaxation's first steps, and DFT finished it. No distortion of lower symmetry was looked for, except any that an order of spins or orbitals brings, so the crystal may be unstable against one.", "The values with spin–orbit coupling rest on a further run, with no atom moved. All the others leave it out.", "The hull is built from a list of measured and predicted phases of these elements, in the same method. Most of those were relaxed by a learned potential and then loosely by DFT, which in a few left the potential's cell as it was.", "In our tests the cohesive energies of 22 transition metals missed by 0.4 eV per atom on average, and a compound carries its elements' errors in proportion.", "The states at the Fermi level are averaged over about 0.1 eV.", "A label such as Ca1 counts that element's sites, in the structure's order.", "The formation energy is relative to fcc Ca, ferromagnetic fcc Ni and rhombohedral Sb.", "Our list of phases has no other structure of this formula, so none was compared."], "values": {"formation_energy_eV_per_atom": -0.41, "energy_above_hull_meV_per_atom": 53, "cohesive_energy_eV_per_atom": 3.19, "band_gap_eV": 0.0, "states_at_fermi_level_per_eV_per_atom": 0.51, "unenhanced_sommerfeld_coefficient_mJ_per_K2_per_mol_of_atoms": 1.19, "density_g_per_cm3": 3.38, "volume_Å3_per_atom": 27.02, "magnetic_order": "none", "formation_energy_with_spin_orbit_eV_per_atom": -0.41, "band_gap_with_spin_orbit_eV": 0.0, "states_at_fermi_level_with_spin_orbit_per_eV_per_atom": 0.51, "dimensions_of_bonding": 3, "is_polar": false, "nearest_neighbours_Å": {"Ni–Ni": 2.27, "Ca–Ni": 2.97, "Ca–Sb": 3.3}, "neighbours": {"Ca1": "4 Ni at 3.12 Å, 8 Ca at 3.45 Å and 2 Sb at 3.71 Å", "Ca2": "3 Ni (2 at 2.97 and 1 at 3.09 Å), 2 Sb at 3.30 Å and 4 Ca (2 at 3.45, 1 at 3.79 and 1 at 3.80 Å)", "Ni": "1 Ni at 2.27 Å and 8 Ca (4 at 2.97, 2 at 3.09 and 2 at 3.12 Å)", "Sb": "10 Ca (8 at 3.30 and 2 at 3.71 Å)"}, "lowest_mixture_of_other_formulas": [{"formula": "Ca3Ni2", "space_group": "C2/m", "share_of_atoms": 0.625, "formation_energy_eV_per_atom": -0.102, "structure_is_from": "our own calculations"}, {"formula": "Ca2Sb", "space_group": "I4/mmm", "share_of_atoms": 0.375, "formation_energy_eV_per_atom": -1.063, "structure_is_from": "the Materials Project"}], "energy_above_that_mixture_meV_per_atom": 53}, "structure": {"cell": {"a": 7.636, "c": 14.828}, "sites": [["Ca", "4c", 0, 0, 0], ["Ca", "16l", 0.1755, 0.6755, 0.134], ["Ni", "8h", 0.395, 0.895, 0], ["Sb", "4a", 0, 0, 0.25]], "relaxed_in": "r²SCAN", "before_relaxation": {"source": "a calculated one, made by putting other elements into a structure from the Materials Project or the Crystallography Open Database and relaxing it with the learned potential PET-OMat", "space_group": "I4/mcm", "cell": {"a": 7.71, "c": 14.531}, "sites": [["Ca", "4c", 0, 0, 0], ["Ca", "16l", 0.1722, 0.6722, 0.135], ["Ni", "8h", 0.3925, 0.8925, 0], ["Sb", "4a", 0, 0, 0.25]]}}, "notes_on_the_results": {"notes": ["No lower state came from starting with parallel or opposed spins."]}, "run_times": {"relaxation_and_ground_state": ["The learned potential PET-OMat, first guess at the structure, which DFT may not use (16 atoms): 8 s on 4 vCPUs (Intel Xeon).", "r²SCAN single point (16 atoms, 3×3×3 k-mesh, spin-polarised): 7 s on 16 vCPUs (AMD EPYC).", "r²SCAN single point, 12 runs: from 8 s (16 atoms, 75 k-points, light settings) to 3.7 min (16 atoms, 75 k-points, spin-polarised, light settings) on 4 vCPUs, summing to 12 min.", "r²SCAN relaxation (16 atoms, 5×5×5 k-mesh, 5 steps): 3 s on one H100 GPU.", "r²SCAN single point with band energies (16 atoms, 5×5×5 k-mesh, bands at 70 k-points): 14 s on 16 vCPUs (AMD EPYC).", "r²SCAN single point with density of states (16 atoms, 75 k-points, 600-point k-mesh for the density of states): 28 s on 4 vCPUs (AMD EPYC 9R45).", "r²SCAN+SOC single point with density of states (16 atoms, 75 k-points, 600-point k-mesh for the density of states): 45 s on 16 vCPUs (AMD EPYC).", "Together these used 68 vCPU-minutes and 3 s of an H100."]}}